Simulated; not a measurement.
{"material": "PdGe on CdS(000-1)", "family": "semiconductors under one contact", "design": {"semiconductor": "CdS", "face": "(000-1)", "contact": "PdGe"}, "name": "PdGe on CdS(000-1)", "semiconductor": "CdS", "semiconductor_face": "(000-1)", "contact": "PdGe", "contact_structure": "MnP type", "contact_space_group": "Pnma", "spin": "none, so any magnetic order is left out", "terminating_element": null, "segregated_element": null, "method": "Periodic cells of alternating semiconductor and contact, each with two interfaces and its own orientation of the contact, which takes the strain. The learned potential PET-MAD chose each cell's endings and arrangement. Our DFT code then relaxed all but the semiconductor's middle in r²SCAN (PAW, 480 eV). A barrier joins r²SCAN's Fermi level to the bulk's HSE06 band edges through the electrostatic potential in that middle, with spin–orbit coupling in the valence edge. It is the named face's, and the interface energy is the mean of that face's and the opposite one's. The interface energy is against the bulk semiconductor and the strained contact, whose strain energy is the learned potential's, at the chemical potentials given, which are in the middle of any range that is left free, and against the pure element for any added atoms. That with no reservoir has each cell at the potentials that favour it least, of those that the two crystals allow. A relaxation has settled once its forces are under 0.12 eV/Å and the next step promises under 0.03 eV, or once they are under 0.35 eV/Å and two steps have gained under 0.03 eV.", "check_against_measurements": {"summary": "The calculated electron barriers were compared with 84 published values, for cleanly laid metals and a few silicides on 16 semiconductors, and their difference between two semiconductors under one contact was 0.42 eV off (root mean square), or 0.38 eV without two partly finished cases. Diamond, SiC, GaN and ZnO were then set aside, as their barriers had been 0.6 to 1.2 eV off in separate checks of changing the contact, and on the other eleven it was 0.30 eV off, against 0.58 eV for predicting none, with barriers that were 0.16 eV too low on average, and nearly 0.4 eV on ZnS, ZnTe and CdTe. The difference between two contacts on one III–V crystal was worse than predicting none, and so was that between two nitrides or other such compounds on Si or Ge. On Ge, counting a later comparison, six of the seven contacts that were calculated under 0.35 eV measure 0.49 to 0.60. The ordered alloys, InAs, GaSb, AlSb, AlP, BP, BAs, BeTe, CdSe, the polar faces of CdS, compound contacts on any of these but Si and Ge, hole barriers, interface energies and the effect of changing the face are unchecked.", "properties": {"electron barrier": {"bar": "missed, with an error in a change of 0.42 eV, against a bar of 0.40 and 1.50 for predicting no change, once two partly finished cases are counted", "least_change_taken_as_resolved": "0.45 eV"}}, "failed": {"a barrier's change between two contacts on one III–V crystal": "an error in a change of 0.22 eV, against a bar of 0.40 and 0.17 for predicting no change", "a barrier's change between two nitrides or other such compounds on Si or Ge": "an error in a change of 0.36 eV, against a bar of 0.40 and 0.26 for predicting no change"}}, "notes": ["on this polar face the barrier is rough, as the potential's slope in the semiconductor's middle is followed in a straight line to the face", "every interface is clean and at 0 K; the search lets the outer 3 to 4 Å of each crystal mix, which for a reactive metal can take up most or all of the contact, as that may be only 11 Å thick", "the search is short and can miss the lowest arrangement, and the barriers have no image lowering or band bending", "the k-mesh is shifted to leave out the zone's centre, so states at a band's very edge aren't sampled; a negative barrier means that the Fermi level lies in the band, and its size is rough", "VASP supplied the band edges' small steps from the k-mesh to the true extrema, and the spin–orbit shift", "the search could add or remove outer atoms, so the element that meets the contact needn't be the one that usually ends this face"], "electron_barrier_eV": 0.32, "hole_barrier_eV": 1.84, "hse06_band_gap_eV": 2.16, "interface_energy_J_per_m2": 0.97, "interface_energy_with_no_reservoir_J_per_m2": 1.25, "values_are": "means over the cells", "cells_without_a_result": 0, "barrier_standard_error_eV": 0.1, "barrier_standard_error_is": "from the 0.14 eV by which such a contact's cells usually scatter", "chemical_potentials_against_the_elements_eV": {"Cd": -0.81, "S": -0.81, "Pd": -0.42, "Ge": -0.42}, "cells": [{"contact_face": "(100)", "contact_strains_percent": [1.6, -0.4], "area_angstrom2": 45.2, "formula": "Cd23Ge16Pd20S24", "electron_barrier_eV": 0.36, "hole_barrier_eV": 1.81, "interface_energy_J_per_m2": 0.93, "rough_electron_barrier_at_the_opposite_face_eV": 0.17, "k_mesh": [4, 4, 1], "largest_force_eV_per_angstrom": 0.099, "relaxation_settled": true, "thickest_mixed_layer_angstrom": 0.0, "contact_atoms": 36, "contact_atoms_over_3.6_angstrom_from_the_semiconductors": 24, "structure_from_the_learned_potential": {"lattice_angstrom": [[6.256, 3.612, 0.0], [-6.256, 3.612, 0.0], [3.348, -1.068, 39.257]], "species": ["Pd", "Pd", "Pd", "Pd", "Ge", "Ge", "Ge", "Ge", "Pd", "Pd", "Pd", "Pd", "Cd", "S", "S", "S", "Cd", "Cd", "Cd", "Cd", "S", "S", "S", "Cd", "Cd", "Cd", "S", "S", "S", "Cd", "Cd", "Cd", "S", "S", "S", "Cd", "Cd", "Cd", "S", "S", "S", "Cd", "Cd", "Cd", "S", "S", "S", "Cd", "Cd", "Cd", "S", "S", "S", "Cd", "Cd", "Cd", "S", "S", "S", "Pd", "Pd", "Pd", "Pd", "Ge", "Ge", "Ge", "Ge", "Pd", "Pd", "Pd", "Pd", "Ge", "Ge", "Ge", "Ge", "Pd", "Pd", "Pd", "Pd", "Ge", "Ge", "Ge", "Ge"], "cartesian_positions_angstrom": [[0.349, 0.97, -16.462], [3.356, 2.86, -16.444], [-3.1, 3.506, -16.389], [-0.077, 5.254, -16.356], [-1.943, 1.34, -15.306], [1.04, 3.113, -15.202], [-4.975, 3.099, -14.595], [-1.941, 5.151, -14.544], [2.995, 3.506, -13.716], [-0.03, 1.425, -13.688], [-2.662, 2.993, -13.631], [0.255, 4.723, -13.498], [-4.045, 4.887, -11.885], [0.098, 7.096, -11.508], [1.938, 3.783, -11.469], [-1.821, 3.771, -11.368], [-2.0, 1.237, -11.465], [0.04, 7.203, -8.933], [2.062, 3.622, -8.845], [-2.077, 3.628, -8.803], [4.192, 4.798, -8.097], [2.08, 1.218, -8.074], [0.01, 4.837, -8.046], [-4.17, 4.816, -5.5], [-2.085, 1.204, -5.5], [0.0, 4.816, -5.5], [-2.085, 3.612, -4.666], [0.0, 0.0, -4.666], [2.085, 3.612, -4.666], [-2.085, 3.612, -2.112], [0.0, 0.0, -2.112], [2.085, 3.612, -2.112], [-4.17, 4.816, -1.277], [-2.085, 1.204, -1.277], [0.0, 4.816, -1.277], [-4.17, 4.816, 1.277], [-2.085, 1.204, 1.277], [0.0, 4.816, 1.277], [-2.085, 3.612, 2.112], [0.0, 0.0, 2.112], [2.085, 3.612, 2.112], [-2.085, 3.612, 4.666], [0.0, 0.0, 4.666], [2.085, 3.612, 4.666], [-4.17, 4.816, 5.5], [-2.085, 1.204, 5.5], [0.0, 4.816, 5.5], [-4.13, 4.811, 8.033], [-2.11, 1.241, 8.039], [-0.034, 4.79, 8.051], [0.001, 0.015, 8.771], [2.081, 3.607, 8.849], [-2.1, 3.609, 8.993], [6.24, 3.603, 11.269], [2.14, 3.653, 11.373], [-2.079, 3.575, 11.557], [0.048, 4.856, 12.136], [4.219, 4.739, 12.298], [1.99, 1.253, 12.348], [0.089, 5.808, 14.35], [-2.954, 4.198, 14.344], [3.656, 3.685, 14.432], [0.629, 1.736, 14.44], [2.4, 5.674, 15.258], [-0.718, 3.704, 15.248], [5.579, 3.861, 15.978], [2.484, 2.156, 16.04], [-2.595, 3.608, 17.106], [0.514, 5.353, 17.112], [0.17, 2.365, 17.17], [3.338, 4.277, 17.189], [-1.741, 5.724, 18.195], [-4.872, 3.875, 18.182], [1.39, 3.904, 18.912], [-1.735, 2.123, 18.935], [-2.956, 4.201, 19.965], [0.159, 6.026, 19.976], [3.663, 3.582, 20.02], [0.553, 1.764, 20.008], [-0.667, 3.864, 21.049], [2.424, 5.666, 21.078], [2.483, 2.046, 21.798], [5.57, 3.916, 21.809]]}, "structure_relaxed_in_r2scan": {"lattice_angstrom": [[6.256, 3.612, 0.0], [-6.256, 3.612, 0.0], [3.321, -1.066, 39.328]], "species": ["Pd", "Pd", "Pd", "Pd", "Ge", "Ge", "Ge", "Ge", "Pd", "Pd", "Pd", "Pd", "Cd", "S", "S", "S", "Cd", "Cd", "Cd", "Cd", "S", "S", "S", "Cd", "Cd", "Cd", "S", "S", "S", "Cd", "Cd", "Cd", "S", "S", "S", "Cd", "Cd", "Cd", "S", "S", "S", "Cd", "Cd", "Cd", "S", "S", "S", "Cd", "Cd", "Cd", "S", "S", "S", "Cd", "Cd", "Cd", "S", "S", "S", "Pd", "Pd", "Pd", "Pd", "Ge", "Ge", "Ge", "Ge", "Pd", "Pd", "Pd", "Pd", "Ge", "Ge", "Ge", "Ge", "Pd", "Pd", "Pd", "Pd", "Ge", "Ge", "Ge", "Ge"], "cartesian_positions_angstrom": [[0.359, 0.956, -16.497], [3.404, 2.832, -16.468], [-3.13, 3.501, -16.442], [-0.019, 5.264, -16.383], [-1.927, 1.333, -15.361], [1.053, 3.119, -15.274], [-4.982, 3.156, -14.59], [-1.909, 5.147, -14.561], [2.991, 3.502, -13.739], [-0.06, 1.489, -13.708], [-2.652, 2.97, -13.691], [0.302, 4.712, -13.508], [-4.053, 4.865, -12.007], [0.107, 7.093, -11.44], [1.923, 3.777, -11.503], [-1.88, 3.756, -11.319], [-1.99, 1.232, -11.577], [0.02, 7.204, -8.922], [2.039, 3.628, -8.891], [-2.104, 3.621, -8.807], [4.159, 4.791, -8.06], [2.064, 1.234, -8.043], [-0.006, 4.826, -8.019], [-4.17, 4.816, -5.5], [-2.085, 1.204, -5.5], [0.0, 4.816, -5.5], [-2.085, 3.612, -4.666], [0.0, 0.0, -4.666], [2.085, 3.612, -4.666], [-2.085, 3.612, -2.112], [0.0, 0.0, -2.112], [2.085, 3.612, -2.112], [-4.17, 4.816, -1.277], [-2.085, 1.204, -1.277], [0.0, 4.816, -1.277], [-4.17, 4.816, 1.277], [-2.085, 1.204, 1.277], [0.0, 4.816, 1.277], [-2.085, 3.612, 2.112], [0.0, 0.0, 2.112], [2.085, 3.612, 2.112], [-2.085, 3.612, 4.666], [0.0, 0.0, 4.666], [2.085, 3.612, 4.666], [-4.17, 4.816, 5.5], [-2.085, 1.204, 5.5], [0.0, 4.816, 5.5], [-4.124, 4.813, 8.042], [-2.116, 1.259, 8.053], [-0.044, 4.796, 8.07], [-0.003, 0.03, 8.741], [2.075, 3.608, 8.829], [-2.103, 3.617, 9.0], [6.236, 3.647, 11.257], [2.116, 3.651, 11.372], [-2.068, 3.588, 11.614], [0.058, 4.912, 12.094], [4.196, 4.734, 12.278], [1.968, 1.272, 12.366], [0.1, 5.81, 14.37], [-2.962, 4.193, 14.345], [3.668, 3.649, 14.425], [0.664, 1.736, 14.442], [2.421, 5.652, 15.244], [-0.715, 3.686, 15.229], [5.589, 3.848, 16.0], [2.507, 2.124, 16.085], [-2.592, 3.592, 17.122], [0.537, 5.329, 17.123], [0.181, 2.376, 17.163], [3.332, 4.269, 17.174], [-1.705, 5.726, 18.212], [-4.87, 3.867, 18.211], [1.392, 3.899, 18.956], [-1.724, 2.111, 18.954], [-2.955, 4.216, 19.96], [0.146, 6.026, 20.007], [3.663, 3.568, 20.041], [0.554, 1.745, 20.029], [-0.686, 3.864, 21.055], [2.426, 5.669, 21.098], [2.45, 2.045, 21.819], [5.572, 3.898, 21.835]]}}, {"contact_face": "(101)", "contact_strains_percent": [1.6, -2.3], "area_angstrom2": 60.2, "formula": "Cd32Ge22Pd24S32", "electron_barrier_eV": 0.28, "hole_barrier_eV": 1.88, "interface_energy_J_per_m2": 1.0, "rough_electron_barrier_at_the_opposite_face_eV": 0.71, "k_mesh": [4, 4, 1], "largest_force_eV_per_angstrom": 0.071, "relaxation_settled": true, "thickest_mixed_layer_angstrom": 0.0, "contact_atoms": 46, "contact_atoms_over_3.6_angstrom_from_the_semiconductors": 34, "structure_from_the_learned_potential": {"lattice_angstrom": [[6.256, 3.612, 0.0], [-4.17, 7.223, 0.0], [1.117, 1.908, 39.793]], "species": ["Pd", "Ge", "Pd", "Pd", "Ge", "Pd", "Ge", "Ge", "Ge", "Ge", "Pd", "Pd", "Ge", "Pd", "Pd", "Ge", "Cd", "Cd", "Cd", "Cd", "S", "S", "S", "S", "Cd", "Cd", "Cd", "Cd", "S", "S", "S", "S", "Cd", "Cd", "Cd", "Cd", "S", "S", "S", "S", "Cd", "Cd", "Cd", "Cd", "S", "S", "S", "S", "Cd", "Cd", "Cd", "Cd", "S", "S", "S", "S", "Cd", "Cd", "Cd", "Cd", "S", "S", "S", "S", "Cd", "Cd", "Cd", "Cd", "S", "S", "S", "S", "Cd", "Cd", "Cd", "Cd", "S", "S", "S", "S", "Pd", "Pd", "Pd", "Pd", "Ge", "Ge", "Ge", "Ge", "Ge", "Ge", "Pd", "Pd", "Pd", "Pd", "Pd", "Pd", "Pd", "Pd", "Ge", "Ge", "Ge", "Ge", "Ge", "Ge", "Ge", "Ge", "Pd", "Pd", "Pd", "Pd"], "cartesian_positions_angstrom": [[1.528, 1.778, -17.216], [-1.306, 6.864, -17.065], [1.122, 6.272, -17.25], [4.836, 3.651, -17.166], [1.82, 8.661, -16.991], [-2.007, 4.46, -17.208], [3.512, 5.714, -16.292], [0.397, 3.911, -16.263], [3.029, 2.988, -15.352], [-0.012, 1.047, -15.132], [-1.663, 7.855, -14.807], [1.161, 9.409, -14.702], [-2.544, 5.475, -14.74], [-1.317, 3.222, -14.632], [1.839, 5.057, -14.628], [0.545, 7.06, -14.165], [4.073, 4.872, -12.668], [0.045, 4.668, -12.409], [-2.09, 8.361, -12.132], [2.084, 8.544, -12.125], [4.161, 7.229, -11.485], [2.163, 3.591, -11.468], [6.111, 3.733, -11.436], [0.026, 7.125, -11.362], [2.108, 3.613, -8.906], [-2.08, 3.618, -8.908], [-0.036, 0.041, -8.871], [0.018, 7.204, -8.791], [2.102, 8.456, -8.067], [0.01, 4.784, -8.053], [-2.085, 8.428, -8.063], [4.146, 4.846, -8.039], [2.085, 8.427, -5.5], [-2.085, 8.427, -5.5], [4.17, 4.816, -5.5], [0.0, 4.816, -5.5], [-2.085, 3.612, -4.666], [0.0, 7.223, -4.666], [0.0, 0.0, -4.666], [2.085, 3.612, -4.666], [-2.085, 3.612, -2.112], [0.0, 7.223, -2.112], [0.0, 0.0, -2.112], [2.085, 3.612, -2.112], [2.085, 8.427, -1.277], [-2.085, 8.427, -1.277], [4.17, 4.816, -1.277], [0.0, 4.816, -1.277], [2.085, 8.427, 1.277], [-2.085, 8.427, 1.277], [4.17, 4.816, 1.277], [0.0, 4.816, 1.277], [-2.085, 3.612, 2.112], [0.0, 7.223, 2.112], [0.0, 0.0, 2.112], [2.085, 3.612, 2.112], [-2.085, 3.612, 4.666], [0.0, 7.223, 4.666], [0.0, 0.0, 4.666], [2.085, 3.612, 4.666], [2.085, 8.427, 5.5], [-2.085, 8.427, 5.5], [4.17, 4.816, 5.5], [0.0, 4.816, 5.5], [2.074, 1.213, 8.024], [2.089, 8.387, 8.042], [4.198, 4.758, 8.035], [-0.023, 4.83, 8.062], [4.167, 7.16, 8.84], [-0.028, 7.25, 8.874], [2.084, 3.614, 8.868], [2.12, 10.8, 8.892], [2.021, 3.577, 11.386], [4.088, 7.049, 11.375], [-4.05, 7.139, 11.415], [-0.134, 7.308, 11.416], [-0.119, 4.83, 11.989], [2.053, 8.339, 12.236], [4.26, 4.648, 12.349], [2.034, 1.27, 12.54], [3.014, 3.255, 14.216], [-0.139, 1.419, 14.226], [-0.444, 5.548, 14.247], [2.653, 7.495, 14.354], [1.844, 5.272, 15.008], [-1.292, 3.431, 15.061], [1.427, 2.368, 15.855], [4.547, 4.174, 15.894], [-1.066, 6.691, 16.367], [2.046, 8.516, 16.516], [-0.372, 9.07, 16.754], [-3.475, 7.275, 16.749], [3.27, 6.351, 16.841], [0.192, 4.536, 16.836], [0.799, 6.976, 18.343], [-2.252, 5.207, 18.331], [1.386, 2.434, 18.384], [4.511, 4.243, 18.397], [2.07, 4.858, 18.583], [-1.059, 3.051, 18.561], [-0.386, 9.108, 19.226], [-3.504, 7.301, 19.209], [-0.872, 6.34, 20.105], [2.261, 8.146, 20.063], [0.833, 3.381, 20.81], [3.976, 5.181, 20.901], [1.53, 5.81, 20.977], [-1.604, 3.992, 20.967], [-2.111, 8.458, 20.986], [1.046, 10.291, 20.981]]}, "structure_relaxed_in_r2scan": {"lattice_angstrom": [[6.256, 3.612, 0.0], [-4.17, 7.223, 0.0], [1.083, 1.864, 39.837]], "species": ["Pd", "Ge", "Pd", "Pd", "Ge", "Pd", "Ge", "Ge", "Ge", "Ge", "Pd", "Pd", "Ge", "Pd", "Pd", "Ge", "Cd", "Cd", "Cd", "Cd", "S", "S", "S", "S", "Cd", "Cd", "Cd", "Cd", "S", "S", "S", "S", "Cd", "Cd", "Cd", "Cd", "S", "S", "S", "S", "Cd", "Cd", "Cd", "Cd", "S", "S", "S", "S", "Cd", "Cd", "Cd", "Cd", "S", "S", "S", "S", "Cd", "Cd", "Cd", "Cd", "S", "S", "S", "S", "Cd", "Cd", "Cd", "Cd", "S", "S", "S", "S", "Cd", "Cd", "Cd", "Cd", "S", "S", "S", "S", "Pd", "Pd", "Pd", "Pd", "Ge", "Ge", "Ge", "Ge", "Ge", "Ge", "Pd", "Pd", "Pd", "Pd", "Pd", "Pd", "Pd", "Pd", "Ge", "Ge", "Ge", "Ge", "Ge", "Ge", "Ge", "Ge", "Pd", "Pd", "Pd", "Pd"], "cartesian_positions_angstrom": [[1.701, 1.811, -17.243], [-1.247, 6.885, -17.095], [1.17, 6.279, -17.201], [4.823, 3.599, -17.172], [1.872, 8.678, -17.008], [-1.958, 4.497, -17.208], [3.597, 5.706, -16.296], [0.483, 3.893, -16.276], [3.13, 2.947, -15.34], [0.01, 1.167, -15.328], [-1.748, 7.792, -14.798], [1.424, 9.542, -14.675], [-2.38, 5.412, -14.712], [-1.24, 3.241, -14.635], [1.924, 5.049, -14.622], [0.645, 7.146, -14.682], [4.032, 4.905, -12.65], [-0.014, 4.751, -12.51], [-2.103, 8.379, -12.105], [2.02, 8.417, -12.155], [4.146, 7.234, -11.431], [2.077, 3.608, -11.468], [6.085, 3.672, -11.501], [-0.026, 7.112, -11.343], [2.07, 3.614, -8.92], [-2.103, 3.609, -8.885], [-0.074, 0.015, -8.931], [-0.023, 7.198, -8.8], [2.067, 8.447, -8.056], [-0.013, 4.783, -8.03], [-2.137, 8.42, -8.067], [4.127, 4.822, -8.038], [2.085, 8.427, -5.5], [-2.085, 8.427, -5.5], [4.17, 4.816, -5.5], [0.0, 4.816, -5.5], [-2.085, 3.612, -4.666], [0.0, 7.223, -4.666], [0.0, 0.0, -4.666], [2.085, 3.612, -4.666], [-2.085, 3.612, -2.112], [0.0, 7.223, -2.112], [0.0, 0.0, -2.112], [2.085, 3.612, -2.112], [2.085, 8.427, -1.277], [-2.085, 8.427, -1.277], [4.17, 4.816, -1.277], [0.0, 4.816, -1.277], [2.085, 8.427, 1.277], [-2.085, 8.427, 1.277], [4.17, 4.816, 1.277], [0.0, 4.816, 1.277], [-2.085, 3.612, 2.112], [0.0, 7.223, 2.112], [0.0, 0.0, 2.112], [2.085, 3.612, 2.112], [-2.085, 3.612, 4.666], [0.0, 7.223, 4.666], [0.0, 0.0, 4.666], [2.085, 3.612, 4.666], [2.085, 8.427, 5.5], [-2.085, 8.427, 5.5], [4.17, 4.816, 5.5], [0.0, 4.816, 5.5], [2.07, 1.234, 8.033], [2.09, 8.402, 8.046], [4.192, 4.778, 8.04], [-0.03, 4.845, 8.067], [4.162, 7.176, 8.864], [-0.029, 7.266, 8.877], [2.074, 3.636, 8.879], [2.111, 10.812, 8.888], [1.995, 3.632, 11.412], [4.078, 7.062, 11.417], [-4.056, 7.144, 11.423], [-0.142, 7.36, 11.435], [-0.141, 4.884, 12.015], [2.053, 8.358, 12.267], [4.262, 4.662, 12.378], [2.006, 1.319, 12.488], [3.049, 3.255, 14.239], [-0.124, 1.385, 14.26], [-0.469, 5.513, 14.295], [2.677, 7.561, 14.418], [1.852, 5.275, 15.002], [-1.257, 3.384, 15.145], [1.456, 2.353, 15.905], [4.564, 4.154, 15.96], [-1.05, 6.68, 16.439], [2.054, 8.514, 16.613], [-0.362, 9.055, 16.798], [-3.454, 7.268, 16.789], [3.258, 6.326, 16.829], [0.217, 4.561, 16.859], [0.837, 6.983, 18.379], [-2.263, 5.186, 18.359], [1.393, 2.438, 18.436], [4.515, 4.263, 18.434], [2.077, 4.857, 18.655], [-1.045, 3.058, 18.618], [-0.372, 9.122, 19.281], [-3.509, 7.3, 19.262], [-0.869, 6.343, 20.132], [2.275, 8.143, 20.127], [0.844, 3.382, 20.889], [3.992, 5.195, 20.876], [1.531, 5.813, 21.04], [-1.595, 4.011, 21.034], [-2.112, 8.454, 21.02], [1.064, 10.275, 21.038]]}}], "notes_on_the_results": {"notes": ["the search could add or remove atoms at the chemical potentials given, as if from a reservoir, and the interface energy includes what that gained; had the two crystals been their only source, with pure elements left over, the same cells would give 1.25 J/m², or less if those elements reacted in turn", "the calculated gap is 0.2 to 0.4 eV narrower than the measured one"]}, "run_times": ["structure search with the learned potential PET-MAD, 2 runs (83 to 110 atoms): 612 to 674 s each on 16 vCPUs (AMD EPYC).", "r²SCAN relaxation in our DFT code, 2 runs (83 to 110 atoms): 151 to 204 s each on 16 vCPUs (AMD EPYC, Intel Xeon).", "r²SCAN single point in our DFT code (83 atoms): 257 s on 16 vCPUs (Intel Xeon).", "r²SCAN single point in our DFT code (110 atoms): 232 s on 16 vCPUs (AMD EPYC)."]}